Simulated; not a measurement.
{"formula": "PaTc2Ga", "space_group": "P4/mmm", "property": "plasma frequency and Fermi velocity", "method": {"name": "r²SCAN", "program": "The DFT code and BoltzTraP2 26.3.1", "known_error": "In our tests on 28 metals, its plasma frequencies missed the measured ones by 13% in the median and were mostly too high, most of all in the magnets Fe and FeSn, at 1.7 and 2.6 times the measured."}, "notes": ["BoltzTraP2 interpolated the bands from 684 irreducible k-points. The sums over the Fermi surface are at 300 K, without spin–orbit coupling. The plasma frequency is Drude's, unscreened. All electrons are taken to have one mean free path λ, which isn't calculated. Correlations that make electrons heavier are left out.", "In reality an actinide's 5f bands are much changed by spin–orbit coupling and by correlation, which are left out, so these figures are only a rough guide wherever those bands reach the Fermi level.", "The remaining notes are on the crystal's structure and ground state.", "Few compounds of Pa have been made, so a missing competing phase is likelier than usual.", "DFT can miss strong correlation in the 5f bands of protactinium, so the real states at the Fermi level may be quite different."], "caution": "The crystal's structure or ground state is in some doubt; see the notes after the results.", "values": {"plasma_frequency_eV": 5.87, "rms_fermi_velocity_1e5_m_per_s": 4.84, "resistivity_times_mean_free_path_1e-16_ohm_m2": 7.45, "lowest_plasma_frequency_eV": 5.6, "highest_plasma_frequency_eV": 6.37, "resistivity_times_mean_free_path_along_best_axis_1e-16_ohm_m2": 7.2, "resistivity_times_mean_free_path_along_worst_axis_1e-16_ohm_m2": 7.58}, "structure": {"cell": {"a": 4.374, "c": 3.517}, "sites": [["Pa", "1a", 0, 0, 0], ["Tc", "2e", 0, 0.5, 0.5], ["Ga", "1c", 0.5, 0.5, 0]], "relaxed_in": "r²SCAN", "starting_structure": "a calculated one from the Open Quantum Materials Database"}, "ground_state": {"method": "r²SCAN", "program": "dft", "energy_above_hull_meV_per_atom": 20, "magnetic_order": "none", "kind_of_order_is_decided_in_this_method": false}, "notes_on_the_results": {"notes": ["The plasma frequency is 5.60 eV in the ab plane and 6.37 along c, with a root mean square of 5.87. On their own k-mesh, these sums have 0.95 states per eV and atom at the Fermi level.", "The resistivity times λ is 7.58 × 10⁻¹⁶ Ω m² in the ab plane and 7.20 along c, with a harmonic mean of 7.45.", "The remaining notes are on the crystal's structure and ground state.", "The magnetic order is undecided, since the lowest states are too close to rank with confidence."]}, "run_times": {"this_property": ["r²SCAN single point with band energies, 5 runs (4 atoms, 686 k-points): from 5 s (bands at 120 k-points) to 8 s (bands at 684 k-points) on 4 vCPUs (AMD EPYC), summing to 34 s.", "BoltzTraP2, band interpolation and Boltzmann transport, 3 runs (4 atoms, 5 bands): from 8 s (120 irreducible k-points) to 10 s (684 irreducible k-points) on 4 vCPUs (AMD EPYC), summing to 28 s.", "Together these used 4.1 vCPU-minutes."]}}